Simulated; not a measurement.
{"material": "amorphous TiO₂", "defect": "interstitial Pt", "method": "These results are calculated by density functional theory, in the hybrid HSE06 unless a key names another functional. The film is modelled by 6 periodic cells, with no surface, which were chosen from 8 for a low energy and a wide gap. First the learned potential PET-MAD-S 1.6 quenched them from the melt at about 50 K/ps, with springs to keep hot anions from pairing. r²SCAN then aged each by keeping whichever of over 100 local disturbances lowered it, and r²SCAN+rVV10 relaxed it to zero stress. Plain r²SCAN then relaxed its atoms once more. Each site is a random hollow of a cell. The film only relaxes about the defect, and isn't melted or annealed with it, so an impurity that was there during growth may be bonded otherwise. The search can move the defect by a bond or more, and to another place at each charge. Our plane-wave PAW DFT code relaxed each charge at fixed volume and spin, first in r²SCAN (500 eV) from distorted starts and from the neighbouring charges' structures, and then in HSE06 (450 eV) from the best of those, at Γ. Spin–orbit coupling and zero-point motion are left out. Charged cells have Kumagai and Oba's correction, and vertical levels that of Gake et al., both in our own code, with the film's dielectric constants from perturbation theory in r²SCAN, at Γ in one to three of its cells.", "known_error": "In our tests, mostly on vacancies, H and main-group guests in oxides and nitrides, a site's thermodynamic level in HSE06 moved by 0.05 eV in VASP at the same structures (root mean square), by 0.2 in a cell four times as large, and by 0.2 with 60% more starts, which moved a mean of six sites by 0.1. Most hardly moved, and a few by 1 eV or more. Those starts moved HSE06's vertical levels by 0.4 eV, and formation energies in both HSE06 and r²SCAN by 0.2, apart from two sites in Si₃N₄. Where we compared them, HSE06's gaps of such cells lay from about 1.5 eV under measured ones (SiO₂ and AlN) to about 1 over (Nb₂O₅), so whether a level near an edge is in a real film's gap isn't settled.", "check_against_measurements": "In HSE06, eleven vertical levels in amorphous oxides were 0.9 eV from measured absorption, photoemission and detrapping energies (root mean square), which misses our bar of 0.6, though an absorption also has the attraction that these leave out. The error in a change was 1.2 eV, against 2.1 for predicting none. HSE06's thermodynamic levels in two silicate glasses failed against redox potentials in melts: under 80% of pairs were in order, and changes were worse than predicting none. A melt compensates each charge and these cells don't, and the errors follow the defect's charge, by about 1 eV for each unit.", "definitions": "A level is the Fermi level at which two relaxed charges are equal in energy, whatever barrier lies between them. A vertical level keeps the atoms of its first charge, and has no attraction between electron and hole. Each method's edges are its own highest filled and lowest empty levels of the same cell with nothing added. They can be tail states, and they and the film's own traps can lie on the miscoordinated atoms that a fast quench leaves. U is the level at which a charge gains an electron less that at which it loses one. It is given only at sites where every carrier is on or beside the defect, and the spin on the Pt changes in both steps with no bond between anions made or broken, so its mean needn't be the difference of the mean levels. A carrier counts as spread if under about half of it lies in a sphere of 15 atoms' volume. So small a cell can't hold a shallow, hydrogen-like state. A state with no unpaired electron is spin-restricted. Each method has its own state of each charge, which is the lowest that it found, except that one with a spread carrier has to be 0.7 eV lower to count, and one with a carrier trapped elsewhere 0.5 eV. Charges that weren't tried can be lower, as the film itself can trap further carriers. A bond is any contact within 0.45 Å of the covalent radii's sum that no third atom bridges at over 80°. Formation energies have the Fermi level at the method's own valence edge, and exchange atoms with fcc Pt. They leave out what the glass itself gained, where undoing the defect shows a gain. If the Pt held all the change, its formal valence would be the charge. An atom's spin or share is that in its Voronoi cell.", "charges_tried": ["+4", "+3", "+2", "+1", "0", "−1"], "site": "4 of 6", "place_angstrom": [4.86, 0.17, 3.15], "the_host_cells_atoms_by_number_of_bonds_in_r2scan": {"O": {"2": 16, "3": 46, "4": 10}, "Ti": {"4": 2, "5": 7, "6": 22, "7": 5}}, "structure_before_relaxing_made_from_the_r2scan_host": {"lattice_angstrom": [[10.589, 0.21, 0.247], [0.209, 10.843, 0.093], [0.248, 0.098, 10.787]], "positions_angstrom": {"O1": [4.36, 4.48, 0.69], "O2": [4.4, 3.55, 3.91], "O3": [6.6, 5.68, 9.8], "O4": [8.26, 1.69, 6.59], "O5": [0.23, 1.23, 9.55], "O6": [7.53, 3.65, 0.26], "O7": [5.27, 7.75, 9.95], "O8": [6.3, 8.4, 4.4], "O9": [2.71, 1.0, 9.96], "O10": [9.65, 1.86, 1.42], "O11": [5.15, 6.38, 3.42], "O12": [9.17, 4.1, 5.79], "O13": [9.73, 1.47, 4.36], "O14": [2.16, 7.64, 7.29], "O15": [6.7, 1.44, 4.33], "O16": [5.92, 8.26, 1.43], "O17": [1.65, 4.91, 0.65], "O18": [1.21, 3.0, 5.16], "O19": [9.97, 8.36, 7.82], "O20": [5.02, 11.01, 8.32], "O21": [1.53, 2.36, 2.55], "O22": [9.52, 4.67, 0.93], "O23": [6.15, 6.33, 6.13], "O24": [5.36, 10.74, 5.59], "O25": [3.48, 8.51, 4.7], "O26": [8.58, 3.46, 3.26], "O27": [1.55, 10.95, 1.4], "O28": [8.72, 2.81, 9.04], "O29": [8.7, 8.13, 2.75], "O30": [2.65, 4.91, 3.05], "O31": [4.94, 8.17, 7.07], "O32": [1.84, 6.01, 9.26], "O33": [10.25, 10.26, 3.14], "O34": [4.23, 5.68, 8.46], "O35": [10.91, 2.48, 7.53], "O36": [5.1, 2.55, 6.89], "O37": [10.17, 9.68, 0.49], "O38": [9.34, 7.13, 9.93], "O39": [0.26, 6.91, 0.8], "O40": [6.67, 3.71, 5.25], "O41": [6.74, 1.2, 0.63], "O42": [2.88, 9.31, 10.65], "O43": [2.73, 1.71, 7.47], "O44": [11.11, 8.79, 5.41], "O45": [5.82, 2.89, 9.52], "O46": [7.45, 5.16, 7.65], "O47": [3.3, 1.69, 4.91], "O48": [8.9, 10.67, 8.82], "O49": [8.42, 9.99, 5.31], "O50": [7.3, 6.3, 1.31], "O51": [4.2, 1.84, 1.37], "O52": [4.95, 10.31, 0.23], "O53": [2.67, 10.22, 6.71], "O54": [0.58, 3.67, 9.79], "O55": [10.02, 5.3, 8.28], "O56": [1.89, 4.13, 7.5], "O57": [6.98, 10.3, 2.7], "O58": [10.8, 6.26, 3.55], "O59": [3.26, 3.32, 9.47], "O60": [7.68, 5.84, 3.73], "O61": [0.97, 5.72, 5.89], "O62": [1.43, 8.18, 2.59], "O63": [10.82, 11.07, 6.74], "O64": [1.62, 10.93, 4.31], "O65": [6.15, 3.85, 2.23], "O66": [8.93, 6.74, 6.02], "O67": [0.88, 9.55, 8.85], "O68": [3.35, 6.85, 1.35], "O69": [7.35, 7.69, 8.48], "O70": [3.64, 5.91, 5.79], "O71": [7.95, 9.17, 10.67], "O72": [3.68, 9.83, 2.31], "Ti73": [6.67, 10.25, 0.93], "Ti74": [4.72, 7.19, 5.14], "Ti75": [4.5, 4.93, 2.55], "Ti76": [3.33, 4.97, 10.17], "Ti77": [9.33, 1.34, 7.91], "Ti78": [10.54, 7.0, 5.12], "Ti79": [0.19, 1.1, 2.45], "Ti80": [3.29, 0.39, 0.86], "Ti81": [7.06, 7.41, 10.6], "Ti82": [7.59, 5.26, 5.56], "Ti83": [10.26, 8.7, 2.05], "Ti84": [9.67, 3.01, 10.75], "Ti85": [5.87, 6.61, 8.03], "Ti86": [2.47, 3.14, 3.86], "Ti87": [4.48, 9.92, 6.96], "Ti88": [1.69, 1.22, 5.97], "Ti89": [2.62, 5.83, 7.33], "Ti90": [1.63, 6.22, 1.99], "Ti91": [8.24, 2.57, 4.84], "Ti92": [4.11, 8.37, 0.59], "Ti93": [1.15, 9.03, 7.07], "Ti94": [7.24, 4.03, 9.18], "Ti95": [2.43, 9.41, 3.56], "Ti96": [5.74, 2.72, 0.76], "Ti97": [8.95, 6.79, 8.0], "Ti98": [1.48, 10.5, 10.35], "Ti99": [6.82, 10.24, 4.49], "Ti100": [10.8, 4.31, 6.84], "Ti101": [9.6, 9.2, 9.55], "Ti102": [10.9, 5.87, 10.48], "Ti103": [1.59, 2.42, 8.87], "Ti104": [5.2, 2.29, 5.07], "Ti105": [4.44, 1.93, 8.4], "Ti106": [7.01, 7.44, 2.92], "Ti107": [10.11, 10.49, 5.02], "Ti108": [7.96, 4.62, 2.05], "Pt109": [4.86, 0.17, 3.15]}}, "gap_in_hse06_ev": 4.23, "gap_in_r2scan_ev": 2.96, "levels": [{"charges": "+4/+3", "above_valence_edge_in_hse06_ev": 1.87, "below_conduction_edge_in_hse06_ev": 2.37, "above_valence_edge_in_r2scan_ev": 0.91}, {"charges": "+3/+2", "above_valence_edge_in_hse06_ev": 1.44, "below_conduction_edge_in_hse06_ev": 2.79, "above_valence_edge_in_r2scan_ev": 0.83}, {"charges": "+2/+1", "above_valence_edge_in_hse06_ev": 3.91, "below_conduction_edge_in_hse06_ev": 0.33, "above_valence_edge_in_r2scan_ev": 3.04}, {"charges": "+1/0", "above_valence_edge_in_hse06_ev": 2.6, "below_conduction_edge_in_hse06_ev": 1.64, "above_valence_edge_in_r2scan_ev": 1.71}, {"charges": "0/−1", "above_valence_edge_in_hse06_ev": 3.41, "below_conduction_edge_in_hse06_ev": 0.83, "above_valence_edge_in_r2scan_ev": 2.86, "notes_on_hse06": ["Here a carrier lies mainly on the film's atoms beyond the defect's first neighbours at charge −1, in a trap that the film has anyway or that the defect made."]}, {"charges": "+4/+2", "above_valence_edge_in_hse06_ev": 1.66, "below_conduction_edge_in_hse06_ev": 2.58, "above_valence_edge_in_r2scan_ev": 0.87}, {"charges": "+2/0", "above_valence_edge_in_hse06_ev": 3.25, "below_conduction_edge_in_hse06_ev": 0.98, "above_valence_edge_in_r2scan_ev": 2.37}], "vertical_levels": [{"from_charge": "+3", "to_charge": "+4", "above_valence_edge_in_hse06_ev": 0.21, "below_conduction_edge_in_hse06_ev": 4.02}, {"from_charge": "+3", "to_charge": "+2", "above_valence_edge_in_hse06_ev": 2.46, "below_conduction_edge_in_hse06_ev": 1.78}, {"from_charge": "+2", "to_charge": "+3", "above_valence_edge_in_hse06_ev": 0.36, "below_conduction_edge_in_hse06_ev": 3.88}, {"from_charge": "+1", "to_charge": "+2", "above_valence_edge_in_hse06_ev": 2.42, "below_conduction_edge_in_hse06_ev": 1.82}, {"from_charge": "0", "to_charge": "+1", "above_valence_edge_in_hse06_ev": 1.25, "below_conduction_edge_in_hse06_ev": 2.99}], "u_by_charge_in_hse06_ev": {"+3": -0.43, "+2": 2.47, "+1": -1.31}, "states_in_hse06": [{"charge": "+4", "unpaired_electrons": 0, "carriers": "on or beside the defect", "lowest_of_the_charges_tried_at_fermi_levels": "below 1.66 eV", "formation_energy_in_r2scan_ev": -4.2, "correction_included_in_hse06_ev": 2.07, "bonds_of_the_added_Pt": "O at 1.96, O at 1.96, O at 1.97, O at 1.99, O at 2.03, O at 2.05 Å", "unpaired_electrons_tried_in_either_method": [0, 2, 4], "starts": {"HSE06": 1, "r²SCAN": 20}, "largest_force_ev_per_angstrom": 0.04, "relaxed_positions_of_atoms_that_moved_over_0.15_angstrom": {"O1": [4.17, 4.16, 0.74], "O2": [4.32, 3.83, 4.02], "O4": [8.24, 1.58, 6.49], "O5": [0.68, 1.32, 9.58], "O7": [5.32, 7.91, 9.62], "O8": [6.51, 8.06, 4.45], "O9": [4.3, 1.56, 10.54], "O10": [9.7, 1.72, 1.34], "O12": [9.13, 4.08, 5.59], "O13": [9.62, 1.41, 4.24], "O15": [6.33, 1.65, 4.5], "O16": [5.86, 7.82, 1.22], "O18": [1.37, 2.92, 5.12], "O21": [1.41, 2.52, 2.53], "O22": [9.56, 4.51, 1.05], "O23": [6.1, 6.19, 6.19], "O24": [5.55, 10.39, 5.49], "O25": [3.66, 8.56, 4.88], "O26": [8.41, 3.26, 3.17], "O27": [1.72, 11.21, 1.3], "O29": [8.09, 8.8, 2.42], "O30": [2.6, 5.05, 2.92], "O33": [10.53, 10.13, 3.13], "O35": [10.86, 2.56, 7.36], "O36": [4.97, 2.75, 7.1], "O38": [9.34, 6.95, 9.91], "O40": [6.73, 3.82, 5.36], "O41": [6.7, 1.04, 0.66], "O42": [3.09, 9.75, 10.65], "O43": [2.66, 1.63, 7.6], "O44": [11.37, 8.93, 5.42], "O47": [3.48, 1.7, 4.81], "O48": [9.08, 10.79, 8.9], "O49": [8.69, 9.72, 5.25], "O50": [7.7, 6.33, 1.31], "O51": [4.39, 1.65, 2.11], "O52": [5.08, 10.01, 0.68], "O54": [0.32, 3.84, 9.59], "O55": [10.14, 5.39, 7.8], "O56": [1.87, 4.26, 7.27], "O57": [6.46, 10.46, 2.96], "O58": [10.06, 7.36, 3.48], "O59": [3.07, 3.37, 9.39], "O61": [0.78, 5.62, 5.14], "O62": [2.04, 8.06, 2.68], "O64": [1.56, 11.06, 4.42], "O66": [8.82, 6.87, 6.01], "O68": [3.31, 6.7, 0.7], "O72": [3.66, 10.36, 2.92], "Ti73": [6.85, 10.13, 1.09], "Ti78": [10.41, 7.31, 5.17], "Ti80": [3.4, 0.32, 1.01], "Ti81": [7.26, 7.3, 10.52], "Ti82": [7.66, 5.41, 5.54], "Ti83": [9.92, 8.68, 2.18], "Ti86": [2.45, 3.25, 3.75], "Ti89": [2.73, 5.85, 7.5], "Ti90": [1.87, 6.41, 1.82], "Ti92": [4.22, 8.33, 0.2], "Ti95": [2.4, 9.32, 3.9], "Ti96": [5.59, 2.52, 0.66], "Ti98": [1.33, 10.53, 10.45], "Ti99": [7.05, 9.71, 4.55], "Ti100": [10.83, 4.43, 6.43], "Ti102": [10.95, 5.87, 10.65], "Ti103": [1.5, 2.8, 8.59], "Ti104": [5.19, 2.81, 5.35], "Ti105": [4.37, 1.86, 8.56], "Ti106": [6.85, 7.22, 2.74], "Ti107": [10.25, 10.61, 5.05], "Pt109": [4.81, 0.63, 3.73]}}, {"charge": "+3", "unpaired_electrons": 1, "carriers": "on or beside the defect", "formation_energy_in_r2scan_ev": -3.29, "correction_included_in_hse06_ev": 1.24, "bonds_of_the_added_Pt": "O at 1.89, O at 1.95, O at 1.96, O at 2.02 Å", "atoms_with_most_spin": [{"atom": "Pt109", "spin": 0.49}, {"atom": "O47", "spin": 0.41, "from_the_added_atom_angstrom": 1.9, "bonds": "Pt at 1.89, Ti at 2.07, Ti at 2.12 Å"}], "other_minima": [{"uncorrected_energy_over_this_in_hse06_ev": 0.7, "unpaired_electrons": 1}], "unpaired_electrons_tried_in_either_method": [1, 3], "starts": {"HSE06": 2, "r²SCAN": 14}, "largest_force_ev_per_angstrom": 0.022, "relaxed_positions_of_atoms_that_moved_over_0.15_angstrom": {"O2": [3.88, 3.54, 3.89], "O3": [6.48, 5.8, 9.81], "O7": [5.01, 8.43, 9.19], "O8": [6.41, 8.12, 4.37], "O11": [5.18, 6.28, 3.22], "O14": [1.62, 7.23, 6.8], "O15": [6.26, 1.31, 4.7], "O16": [5.88, 7.97, 1.1], "O18": [1.51, 2.76, 5.21], "O20": [5.02, 11.14, 8.52], "O21": [1.1, 2.86, 2.67], "O22": [9.57, 4.53, 1.0], "O23": [6.18, 6.19, 6.05], "O24": [5.85, 9.89, 6.33], "O25": [3.52, 8.39, 4.52], "O26": [8.52, 3.3, 3.25], "O27": [1.5, 11.25, 1.42], "O29": [8.18, 8.65, 2.29], "O30": [2.63, 5.42, 2.84], "O31": [4.6, 7.69, 6.95], "O36": [5.0, 2.81, 6.96], "O38": [9.26, 6.86, 9.89], "O41": [6.79, 0.99, 0.77], "O42": [2.95, 9.6, 10.83], "O44": [11.31, 8.94, 5.36], "O47": [3.66, 1.25, 5.08], "O48": [9.01, 10.78, 8.91], "O49": [8.57, 9.81, 5.3], "O50": [7.57, 6.22, 1.29], "O51": [4.2, 1.84, 1.13], "O52": [5.02, 10.21, 0.52], "O53": [2.88, 9.83, 7.01], "O54": [0.49, 3.72, 9.64], "O55": [10.16, 5.4, 7.83], "O56": [1.97, 4.31, 7.23], "O57": [6.37, 10.31, 2.97], "O58": [10.19, 7.32, 3.56], "O61": [0.8, 5.15, 4.85], "O62": [1.71, 8.29, 2.4], "O63": [10.94, 11.01, 6.86], "O64": [1.62, 11.0, 4.46], "O65": [6.1, 3.67, 2.28], "O67": [0.98, 9.47, 8.92], "O68": [3.3, 6.89, 0.46], "O70": [3.58, 5.73, 5.61], "O72": [3.54, 10.45, 2.72], "Ti73": [6.76, 10.04, 1.13], "Ti74": [4.64, 7.05, 5.12], "Ti75": [4.52, 4.74, 2.53], "Ti78": [10.66, 7.11, 5.18], "Ti79": [0.1, 1.3, 2.43], "Ti81": [7.46, 7.22, 10.51], "Ti82": [7.69, 5.35, 5.46], "Ti83": [10.02, 8.7, 2.19], "Ti86": [1.93, 3.92, 3.81], "Ti87": [4.64, 9.56, 7.59], "Ti89": [2.78, 5.89, 7.33], "Ti90": [1.91, 6.61, 1.58], "Ti92": [4.24, 8.48, 0.06], "Ti95": [2.33, 9.38, 3.71], "Ti96": [5.84, 2.53, 0.75], "Ti98": [1.34, 10.57, 10.4], "Ti99": [6.85, 9.82, 4.85], "Ti100": [10.91, 4.25, 6.67], "Ti102": [11.04, 5.8, 10.56], "Ti104": [5.12, 2.71, 5.19], "Ti106": [6.84, 7.27, 2.73], "Ti108": [8.0, 4.48, 2.07], "Pt109": [4.71, 0.49, 3.7]}}, {"charge": "+2", "unpaired_electrons": 0, "carriers": "on or beside the defect", "lowest_of_the_charges_tried_at_fermi_levels": "above 1.66 eV and below 3.25 eV", "formation_energy_in_r2scan_ev": -2.46, "correction_included_in_hse06_ev": 0.79, "bonds_of_the_added_Pt": "O at 1.98, O at 1.98, O at 2.00, O at 2.02 Å", "unpaired_electrons_tried_in_either_method": [0, 2], "starts": {"HSE06": 1, "r²SCAN": 15}, "largest_force_ev_per_angstrom": 0.02, "relaxed_positions_of_atoms_that_moved_over_0.15_angstrom": {"O2": [3.88, 3.53, 3.9], "O3": [6.47, 5.84, 9.78], "O7": [5.02, 8.44, 9.18], "O8": [6.37, 8.16, 4.33], "O11": [5.18, 6.26, 3.22], "O14": [1.62, 7.24, 6.75], "O15": [6.36, 1.31, 4.69], "O16": [5.89, 8.03, 1.1], "O18": [1.5, 2.73, 5.26], "O20": [5.01, 11.17, 8.48], "O21": [1.11, 2.83, 2.7], "O22": [9.55, 4.54, 1.02], "O23": [6.22, 6.23, 6.03], "O24": [5.91, 9.89, 6.34], "O25": [3.5, 8.36, 4.49], "O26": [8.48, 3.3, 3.26], "O27": [1.53, 11.22, 1.44], "O29": [8.3, 8.49, 2.34], "O30": [2.62, 5.4, 2.84], "O31": [4.6, 7.7, 6.93], "O35": [10.83, 2.62, 7.63], "O36": [4.98, 2.8, 6.92], "O38": [9.27, 6.91, 9.89], "O42": [2.95, 9.59, 10.82], "O44": [11.32, 8.96, 5.36], "O47": [3.71, 1.22, 5.09], "O48": [9.05, 10.76, 8.91], "O49": [8.59, 9.82, 5.29], "O50": [7.48, 6.2, 1.26], "O51": [4.15, 1.89, 1.1], "O52": [5.01, 10.26, 0.42], "O53": [2.91, 9.87, 6.94], "O54": [0.47, 3.72, 9.69], "O55": [10.15, 5.41, 7.89], "O56": [1.96, 4.34, 7.22], "O57": [6.55, 10.32, 2.86], "O58": [10.34, 7.28, 3.57], "O61": [0.82, 5.13, 4.88], "O62": [1.73, 8.31, 2.33], "O63": [10.98, 11.02, 6.84], "O65": [6.08, 3.68, 2.29], "O67": [1.02, 9.48, 8.9], "O68": [3.32, 6.88, 0.46], "O69": [7.35, 7.64, 8.33], "O70": [3.6, 5.73, 5.6], "O72": [3.65, 10.4, 2.69], "Ti73": [6.73, 10.14, 1.03], "Ti75": [4.51, 4.74, 2.55], "Ti78": [10.73, 7.1, 5.22], "Ti79": [0.12, 1.27, 2.45], "Ti81": [7.45, 7.24, 10.51], "Ti82": [7.71, 5.34, 5.44], "Ti83": [10.1, 8.68, 2.21], "Ti86": [1.93, 3.89, 3.85], "Ti87": [4.66, 9.58, 7.57], "Ti88": [2.04, 1.09, 5.82], "Ti89": [2.78, 5.91, 7.3], "Ti90": [1.92, 6.58, 1.58], "Ti92": [4.25, 8.49, 0.05], "Ti99": [6.87, 9.85, 4.82], "Ti100": [10.88, 4.24, 6.71], "Ti102": [11.05, 5.81, 10.52], "Ti104": [5.13, 2.66, 5.16], "Ti106": [6.88, 7.32, 2.72], "Pt109": [4.86, 0.45, 3.65]}}, {"charge": "+1", "unpaired_electrons": 1, "carriers": "on or beside the defect", "formation_energy_in_r2scan_ev": 0.57, "correction_included_in_hse06_ev": 0.36, "bonds_of_the_added_Pt": "O at 2.07, O at 2.17, O at 2.17, O at 2.18 Å", "atoms_with_most_spin": [{"atom": "Pt109", "spin": 0.65}], "other_minima": [{"uncorrected_energy_over_this_in_hse06_ev": 0.22, "unpaired_electrons": 1}], "unpaired_electrons_tried_in_either_method": [1, 3], "starts": {"HSE06": 2, "r²SCAN": 15}, "largest_force_ev_per_angstrom": 0.022, "relaxed_positions_of_atoms_that_moved_over_0.15_angstrom": {"O2": [3.93, 3.53, 3.97], "O7": [5.41, 7.91, 9.7], "O8": [6.36, 8.23, 4.32], "O11": [5.17, 6.24, 3.38], "O14": [1.57, 7.2, 6.71], "O15": [6.52, 1.44, 4.58], "O16": [5.9, 8.13, 1.32], "O18": [1.48, 2.67, 5.3], "O20": [5.01, 11.07, 8.49], "O21": [1.16, 2.77, 2.72], "O24": [5.8, 10.15, 6.09], "O25": [3.51, 8.35, 4.54], "O26": [8.46, 3.34, 3.25], "O27": [1.55, 11.22, 1.37], "O29": [8.53, 8.27, 2.55], "O30": [2.62, 5.33, 2.93], "O31": [4.73, 7.92, 7.14], "O35": [10.81, 2.58, 7.66], "O36": [5.06, 2.68, 6.97], "O38": [9.3, 6.96, 9.87], "O42": [3.0, 9.56, 10.72], "O44": [11.25, 8.93, 5.33], "O47": [3.76, 1.21, 5.15], "O48": [9.04, 10.69, 8.96], "O49": [8.57, 9.88, 5.28], "O51": [4.14, 1.91, 1.1], "O52": [5.03, 10.27, 0.36], "O53": [2.8, 9.96, 6.78], "O55": [10.16, 5.36, 7.92], "O56": [1.94, 4.26, 7.31], "O58": [10.75, 7.07, 3.49], "O61": [0.89, 5.05, 4.96], "O62": [1.74, 8.39, 2.27], "O63": [10.88, 10.96, 6.84], "O65": [6.08, 3.72, 2.31], "O66": [9.14, 6.74, 5.93], "O67": [1.02, 9.44, 8.87], "O68": [3.28, 6.87, 0.71], "O72": [3.66, 10.28, 2.56], "Ti75": [4.5, 4.77, 2.62], "Ti78": [10.83, 7.03, 5.23], "Ti81": [7.2, 7.34, 10.52], "Ti83": [10.25, 8.68, 2.21], "Ti86": [1.96, 3.78, 3.92], "Ti87": [4.6, 9.75, 7.27], "Ti88": [2.14, 1.01, 5.82], "Ti90": [1.78, 6.51, 1.75], "Ti92": [4.27, 8.4, 0.3], "Ti99": [6.89, 9.94, 4.65], "Ti100": [10.83, 4.16, 6.71], "Ti104": [5.19, 2.61, 5.18], "Ti106": [7.01, 7.32, 2.8], "Pt109": [4.92, 0.53, 3.43]}}, {"charge": "0", "unpaired_electrons": 0, "carriers": "on or beside the defect", "lowest_of_the_charges_tried_at_fermi_levels": "above 3.25 eV and below 3.41 eV", "formation_energy_in_r2scan_ev": 2.28, "bonds_of_the_added_Pt": "O at 2.00, O at 2.02, Ti at 2.52 Å", "other_minima": [{"uncorrected_energy_over_this_in_hse06_ev": 0.08, "unpaired_electrons": 0}], "unpaired_electrons_tried_in_either_method": [0, 2], "starts": {"HSE06": 2, "r²SCAN": 19}, "largest_force_ev_per_angstrom": 0.014, "relaxed_positions_of_atoms_that_moved_over_0.15_angstrom": {"O24": [5.42, 10.51, 5.77], "O25": [3.38, 8.36, 4.7], "O51": [4.15, 1.94, 1.07], "O64": [1.51, 10.96, 4.44], "O72": [3.66, 9.65, 2.31], "Ti87": [4.49, 9.88, 7.12], "Ti95": [2.32, 9.36, 3.71], "Ti104": [5.28, 2.47, 5.06], "Pt109": [3.84, 0.34, 3.44]}}, {"charge": "−1", "unpaired_electrons": 1, "carriers": "some trapped elsewhere in the film", "lowest_of_the_charges_tried_at_fermi_levels": "above 3.41 eV", "formation_energy_in_r2scan_ev": 5.15, "correction_included_in_hse06_ev": -0.31, "bonds_of_the_added_Pt": "O at 2.00, O at 2.02, Ti at 2.52, Ti at 2.61, Ti at 3.01 Å", "atoms_with_most_spin": [{"atom": "Ti88", "spin": 0.86, "from_the_added_atom_angstrom": 3.5, "bonds": "O at 2.00, O at 2.06, O at 2.10, O at 2.14, O at 2.18, O at 2.18, O at 2.19 Å"}], "other_minima": [{"uncorrected_energy_over_this_in_hse06_ev": 0.05, "unpaired_electrons": 1}], "unpaired_electrons_tried_in_either_method": [1], "starts": {"HSE06": 3, "r²SCAN": 13}, "largest_force_ev_per_angstrom": 0.021, "relaxed_positions_of_atoms_that_moved_over_0.15_angstrom": {"O18": [1.33, 3.09, 5.17], "O24": [5.41, 10.51, 5.77], "O25": [3.37, 8.35, 4.7], "O47": [3.47, 1.7, 4.84], "O51": [4.16, 1.93, 1.07], "O64": [1.49, 10.88, 4.36], "O72": [3.67, 9.63, 2.29], "Ti87": [4.49, 9.89, 7.13], "Ti95": [2.33, 9.34, 3.67], "Ti104": [5.3, 2.47, 5.05], "Pt109": [3.86, 0.32, 3.42]}}]}